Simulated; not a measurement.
{"step": "(EtCp)* → cyclo[C(CHCH3)CHCHCHCH]* + H*", "abbreviations": {"EtCp": "ethylcyclopentadienyl, C7H9"}, "face": "IrAl(110)", "about": "Part of a network of reactions for the thermal atomic layer deposition of IrAl on itself. The slab was cut from the crystal at rev-vdW-DF2's lattice (a = 3.006 Å), and is 6.5 Å thick, with its lowest 50% of atoms held and Al and Ir outermost. In rev-vdW-DF2 it had the lowest surface energy, by only 1 to 3%, of 8 endings of 5 low-index faces that aren't polar, each in its smallest cell, at chemical potentials midway between those of the film's equilibria with its two neighbouring solids. In rev-vdW-DF2's tests of this slab with Cl, CO and an adatom, a finer k-mesh than the energies' moved an energy of adsorption by up to 0.04 eV (2.2%), a wider cell (where the site was the same) by 0.02 eV (1.0%), and more held layers by 0.08 eV (4.1%), where the percentages are of those energies' mean size.", "method": "Plane-wave PAW DFT in our DFT code. rev-vdW-DF2 made the structures and vibrations, from starts that learned potentials proposed, and r²SCAN+rVV10, optB88-vdW and RPBE are single points on those structures. optB88-vdW is close kin to rev-vdW-DF2, so their agreement shows little, and RPBE has no dispersion, so it binds large fragments too weakly. A star marks what is adsorbed. Each fragment is alone in its cell on a clean face, where a film that grows is crowded and rough. Energies are electronic, with no zero-point energy unless they say so. The slab is Al32Ir32, with its lowest 32 atoms held, in a cell of 1.02 nm² by 25 Å, with a dipole correction. Its k-mesh is 2×2 shifted for structures and 3×3 for energies, which are extrapolated from a Gaussian smearing of 0.2 eV. Each energy had a search for lower electronic states. rev-vdW-DF2's also tested for a magnet, and the other methods have spin only where it found one. Wavenumbers are with the slab held still, so by the reduced mass the stretch of a bond to one of its atoms is too low, by up to about half where that atom is much the lighter. Reactants and products are each at their lowest found, and apart, from runs that aren't among those timed here. Atoms count as bonded within 1.22 times the sum of their covalent radii plus 0.1 Å, and hollows of different stacking aren't told apart.", "search": "The learned potential PET-MAD began 18 scans and 40 guesses with the bonds half made, and refined the lowest, which it also tried at 24 other places. Another learned potential climbed from 32 copies of the lowest tops. DFT tried 2 of the lowest paths, and a lower one may exist. Moves between sites and conformers are taken to be faster than the step. One calculator jumped between all these structures, which is the likely cause of any warning on its trajectory's energy.", "known_errors": ["Against 15 barriers of small molecules on Ru, Rh, Ir and NiAl, derived from measurements (three are those of functionals that match molecular beams, one of them RPBE), the mean absolute error was 0.41 eV (46% of the mean size) in rev-vdW-DF2, 0.50 (55%) in r²SCAN+rVV10, 0.35 (39%) in optB88-vdW and 0.16 (18%) in RPBE. On average rev-vdW-DF2 put the 7 from the gas 0.56 eV (77%) too low, the 5 splittings on the surface 0.29 eV (31%) too low and the 3 recombinations 0.28 eV (22%) too high. In rev-vdW-DF2, 29 differences between them of over 0.2 eV (0.87 on average) were 58% off, and 86% had the right sign. So rev-vdW-DF2 missed our pass mark (0.2 eV and 25%, with differences under 50% off and 85% right in sign). RPBE met it. Trends between faces are barely tested. No measured case had a halogen, a precursor or a large ligand, or was on Mo or a silicide.", "A random 162 steps were searched again on PET-MAD alone, about three times as hard and from another seed. In rev-vdW-DF2 its top was over 0.1 eV lower (about 14% of a typical barrier) in 24, and that much higher in 11. Only 10 of the lower ones were converged saddles that lead to the products, and those were at most 0.5 eV lower.", "As a test of the program alone, VASP made r²SCAN+rVV10 single points on the same structures for 1099 steps of smaller fragments without spin. Its barriers differed from our DFT code's by a mean 0.004 eV (0.6% of their mean size), and by at most 0.03."], "outcome": "The top is a saddle that was converged on DFT's forces, with a negative curvature along its mode. DFT relaxations from its two sides gave the structures before and after it. Those could stop at 0.05 eV/Å, so either may be a shelf and no true minimum.", "top_above_the_reactants_eV": {"rev-vdW-DF2": 0.23, "r²SCAN+rVV10": 0.16, "optB88-vdW": 0.32, "RPBE": 0.4, "range": "0.24 eV, 86% of their mean size (0.16 eV without RPBE)"}, "reaction_energy_eV": {"rev-vdW-DF2": -0.41, "r²SCAN+rVV10": -0.58, "optB88-vdW": -0.3, "RPBE": -0.27, "range": "0.31 eV, 79% of their mean size (0.28 eV without RPBE)", "signs": "agree"}, "rates": {"about": "By transition-state theory, at kT/h over the highest in free energy of the top and the two sides, with no tunnelling, diffusion or count of equivalent paths. Where two fragments meet, a constant is per site, and is to be multiplied by both coverages. The adsorbate's atoms vibrate harmonically on a rigid slab, with imaginary modes and those under 50 cm⁻¹ raised to that, which understates the entropy of what is loosely bound.", "°C": [200, 300, 400], "forward": {"rev-vdW-DF2_zero_point_change_to_the_top_eV": -0.16, "rev-vdW-DF2_prefactor_over_the_top_at_300_°C_per_s": "2.2e+12", "log10_rate_constant_per_s": {"rev-vdW-DF2": [11.5, 11.7, 11.9], "r²SCAN+rVV10": [12.3, 12.4, 12.4], "optB88-vdW": [10.6, 11.0, 11.2], "RPBE": [9.8, 10.3, 10.6], "range": [2.5, 2.1, 1.8], "range_without_RPBE": [1.7, 1.4, 1.2]}}, "backward": {"rev-vdW-DF2_zero_point_change_to_the_top_eV": -0.04, "rev-vdW-DF2_prefactor_over_the_top_at_300_°C_per_s": "1.6e+12", "log10_rate_constant_per_s": {"rev-vdW-DF2": [5.8, 7.0, 7.7], "r²SCAN+rVV10": [4.8, 6.1, 7.0], "optB88-vdW": [6.1, 7.1, 7.9], "RPBE": [5.5, 6.7, 7.5], "range": [1.3, 1.0, 0.9], "range_without_RPBE": [1.3, 1.0, 0.9]}}}, "in_rev-vdW-DF2": {"apart": {"(EtCp)*": "C to 1 Ir (×3)", "cyclo[C(CHCH3)CHCHCHCH]*": "C to 1 Al; C to 1 Ir (×4)", "H*": "H to 1 Ir"}, "along_the_path": {"before": {"eV_against_the_top_on_the_structures_mesh": -0.29, "parting_C5–H6_Å": 1.12, "bonded": "C to 1 Ir (×3)"}, "top": {"eV_against_the_top_on_the_structures_mesh": 0.0, "parting_C5–H6_Å": 1.45, "bonded": "H to 1 Ir; C to 1 Ir (×3)"}, "after": {"eV_against_the_top_on_the_structures_mesh": -0.61, "parting_C5–H6_Å": 2.69, "bonded": "H to 1 Ir; C to 1 Ir (×4)"}}, "at_the_top": {"bonds_to_the_slab_Å": {"H6–Ir(s)": [1.8], "C9–Ir(s)": [2.26], "C11–Ir(s)": [2.27], "C13–Ir(s)": [2.21]}, "own_bonds_Å": {"C1–C5": 1.51, "C5–C8": 1.42, "C8–C9": 1.47, "C9–C11": 1.44, "C11–C13": 1.5, "C8–C15": 1.44, "C13–C15": 1.45}, "bader_charge_e": -0.38, "bader_charges_e": {"C1": 0.03, "C5": -0.03, "C8": -0.09, "C9": -0.11, "C11": -0.18, "C13": -0.11, "C15": -0.12}, "work_function_eV": {"clean": 5.22, "with_it": 4.16}, "d_band_centre_of_the_bonded_atoms_when_clean_eV": -1.69, "largest_move_of_a_slab_atom_Å": 0.18, "wavenumbers_cm-1": "667i 72 99 151 160 186 211 226 314 352 447 484 594 596 638 746 756 806 829 848 855 889 906 938 980 992 1024 1038 1065 1174 1214 1237 1258 1290 1321 1342 1367 1420 1432 1499 2898 2965 3011 3020 3049 3062 3082 3120", "structure_Å": "C1 0.00 0.00 3.21; H2 0.45 0.74 2.52; H3 -1.07 0.23 3.29; H4 0.46 0.12 4.20; C5 0.21 -1.40 2.70; H6 -0.51 -1.40 1.44; H7 -0.45 -2.17 3.13; C8 1.51 -1.88 2.40; C9 1.81 -3.28 2.11; H10 1.19 -4.09 2.50; C11 3.23 -3.42 1.92; H12 3.79 -4.28 2.30; C13 3.84 -2.04 1.98; H14 4.79 -1.89 2.50; C15 2.73 -1.13 2.23; H16 2.86 -0.10 2.54; Ir(s) -1.26 -1.22 -0.19; Ir(s) 2.21 -3.67 -0.08; Ir(s) 3.89 -1.26 -0.09"}}, "run_times": ["a search for a fragment's poses with the learned potential PET-MAD (80 atoms): 659 s on 16 vCPUs (Intel Xeon).", "a search for a step's saddles with the learned potential PET-MAD (80 atoms): 808 s on 16 vCPUs (Intel Xeon).", "rev-vdW-DF2 search for a saddle and its ends in our DFT code, with the learned potential PET-MAD choosing the steps (80 atoms): 1,251 s on 16 vCPUs (Intel Xeon).", "rev-vdW-DF2 relaxation of a slab in our DFT code (64 atoms): 18 s on 16 vCPUs (AMD EPYC).", "rev-vdW-DF2 single point on a slab in our DFT code, with a search for lower electronic states, 3 runs (64 to 80 atoms): 13 to 288 s each on 16 vCPUs (AMD EPYC, Intel Xeon).", "r²SCAN+rVV10 single point on a slab in our DFT code, with a search for lower electronic states, 2 runs (64 to 80 atoms): 79 to 93 s each on 16 vCPUs (AMD EPYC).", "optB88-vdW single point on a slab in our DFT code, with a search for lower electronic states, 2 runs (64 to 80 atoms): 30 to 44 s each on 16 vCPUs (AMD EPYC).", "RPBE single point on a slab in our DFT code, with a search for lower electronic states, 2 runs (64 to 80 atoms): 19 to 33 s each on 16 vCPUs (AMD EPYC).", "searches for saddles and their ends with a learned potential, and not DFT (80 atoms): 6 s on one shared H100.", "rev-vdW-DF2 force constants of an adsorbate by finite differences in our DFT code, 3 runs (80 atoms): 332 to 716 s each on 16 vCPUs (AMD EPYC, Intel Xeon)."]}